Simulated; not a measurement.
{"formula": "Rb2LiPuCl6", "space_group": "Fm-3m", "property": "effective masses", "method": {"name": "r²SCAN+rVV10 without spin–orbit coupling or phonons, as the bare bands' conductivity masses, averaged over each edge's carriers at 300 K", "program": "The DFT code and BoltzTraP2 26.3.1"}, "notes": ["The distance to the next band is the least at one k-point, among the states within 0.1 eV of the edge.", "The masses are averaged over magnetic domains.", "The moments are held in their order, which a real crystal may have lost at 300 K. Another order, even of nearly the same energy, can halve or double a heavy mass.", "Values are capped at 50 mₑ. A heavier mass is only rough, and the interpolation's noise can make it far too light.", "In reality an actinide's 5f bands are much changed by spin–orbit coupling and by correlation, which are left out, so the figures for any edge that is made of them are only a rough guide.", "The remaining notes are on the crystal's structure and ground state.", "A partly filled 5f shell has several states in r²SCAN, and a calculation can end in one that is up to 0.1 eV per atom above the lowest, with another gap and another ranking of the magnetic orders.", "r²SCAN puts the filled 5f levels of plutonium too high and the empty ones too low, so the real gap may be much wider than r²SCAN's, as it was by 1.5 to 2 eV in our tests of three dioxides.", "With spin–orbit coupling a gap in r²SCAN+rVV10 is usually too narrow, so it needn't be nearer the real one than the gap without.", "r²SCAN+rVV10 can choose the wrong magnetic order, or give one to a crystal that really has none."], "caution": "Some of these results are doubtful; see the notes after them.", "structure": {"cell": {"a": 10.391}, "sites": [["Rb", "8c", 0.25, 0.25, 0.25], ["Li", "4a", 0, 0, 0], ["Pu", "4b", 0.5, 0.5, 0.5], ["Cl", "24e", 0.2416, 0, 0]], "relaxed_in": "r²SCAN+rVV10", "starting_structure": "a calculated one from the Alexandria database"}, "values": {"electron_mass_mₑ": 30, "electron_density_of_states_mass_mₑ": 13, "effective_density_of_conduction_states_at_300_K_per_cm3": 1.2e+21, "distance_to_the_next_conduction_band_of_its_spin_eV": 0.0, "hole_mass_mₑ": "over 50", "hole_density_of_states_mass_mₑ": 26, "effective_density_of_valence_states_at_300_K_per_cm3": 3.3e+21, "distance_to_the_next_valence_band_of_its_spin_eV": 0.23}, "ground_state": {"method": "r²SCAN+rVV10", "program": "dft", "energy_above_hull_meV_per_atom": 38, "magnetic_order": "antiferromagnetic", "kind_of_order_is_decided_in_this_method": false}, "notes_on_the_results": {"notes": ["Holes: 14000 mₑ in all directions. Their density-of-states mass, with all bands and valleys, is 26.0 mₑ. At the edge's own wavevector, the next band of its spin lies 0.24 eV lower. Among the states within 0.1 eV of the edge, that vertical distance falls to about 0.23 eV.", "HSE06 puts a band edge in another valley, so the masses may differ from these.", "The gap of these bands, 1.14 eV, is well under HSE06's, 3.71, so their edges may be other states than the real ones, or have other shapes.", "The magnetic cell is twice as large as the crystal's primitive cell. That folds the bands, so the next band can be the same one, brought from another wavevector.", "The remaining notes are on the crystal's structure and ground state.", "The ground state's moments on plutonium are the spins alone, without the orbital moments that spin–orbit coupling brings. The real moments on plutonium, and their order, may be quite different, or they may vanish.", "The magnetic order is undecided, since the states that were compared may fill their orbitals differently.", "A distortion to a lower symmetry shifts atoms by up to 0.01 Å, which is averaged out in the structure that is given."], "on_the_method": {"known_error": "We have no test on magnets or on bands as narrow as its electrons' and holes', whose masses depend strongly on the functional, and whose real carriers often hop as small polarons."}}, "run_times": {"this_property": ["r²SCAN+rVV10 single point with band energies, 4 runs (20 atoms, 108 k-points, spin-polarised): from 23 s (bands at 26 k-points) to 3.5 min (bands at 320 k-points) on 16 vCPUs, summing to 7.6 min.", "BoltzTraP2, band interpolation and Boltzmann transport (20 atoms, 10 bands, 43 irreducible k-points): 2 s on 4 vCPUs (AMD EPYC).", "Together these used 2.0 vCPU-hours."]}}